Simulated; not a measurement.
{"formula": "Y2Ga3Ge", "space_group": "Pmm2", "property": "electron–phonon coupling and superconductivity", "method": {"name": "An attempt at harmonic phonons and their coupling to the electrons by linear response in r²SCAN, without spin–orbit coupling", "program": "dft", "known_error": "In our tests, several metals that have been made had an imaginary phonon in PBEsol, and of the 48 that didn't, three had one in r²SCAN."}, "values": {"electron_phonon_coupling_lambda": null, "superconducting_temperature_K": null}, "structure": {"cell": {"a": 4.111, "b": 4.164, "c": 7.204}, "sites": [["Y", "1a", 0, 0, 0], ["Y", "1b", 0, 0.5, 0.4944], ["Ga", "1c", 0.5, 0, 0.3353], ["Ga", "1c", 0.5, 0, 0.6672], ["Ga", "1d", 0.5, 0.5, 0.8262], ["Ge", "1d", 0.5, 0.5, 0.1613]], "relaxed_in": "r²SCAN", "starting_structure": "a calculated one, made by putting other elements into a structure from the Materials Project or the Crystallography Open Database and relaxing it with the learned potential PET-OMat"}, "ground_state": {"method": "r²SCAN", "program": "dft", "energy_above_hull_meV_per_atom": 0, "magnetic_order": "none"}, "notes_on_the_results": {"notes": ["No value is given. In r²SCAN it has an imaginary harmonic phonon, of 5.9i meV at Γ. The crystal may distort, or be held by its atoms' own motion, or the functional may be wrong. In that phonon, Ga has 77% of the atoms' mean square displacement and Ge 23%. That displacement is 100% along a. Of the mean square motion between Ga and its nearest neighbours (Ge and Ga), nearly all is across the bonds."]}, "run_times": {"this_property": ["r²SCAN single point, 2 runs (6 atoms): 6 s (72 k-points) and 16 s (720 k-points) on 4 vCPUs (Intel Xeon).", "r²SCAN relaxation (6 atoms, 300 k-points, 4 steps): 15 s on 4 vCPUs (Intel Xeon).", "r²SCAN DFPT electron–phonon coupling with its ground state, Boltzmann resistivity and Eliashberg equations, stopped early after an imaginary phonon (6 atoms, 324 k-points, 12-point q-mesh): 3.1 min on 60 vCPUs (Intel Xeon).", "Together these used 3.2 vCPU-hours."]}}